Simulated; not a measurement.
{"formula": "Sr3Cu2RuO9", "space_group": "P-3m1", "property": "magnetic moments under pressure", "method": {"name": "r²SCAN, from cells of slightly less and more volume with the shape and atoms relaxed, at 0 K", "program": "dft", "known_error": "In our tests of r²SCAN on three strongly magnetic metals, the net moment's fall with pressure was within 12% of the measured one in two of them, but three times too small in YFe₂, and in 29 crystals whose d ln m/d ln V was 1 or more, another meta-GGA found no magnetic order in half, and typically differed by a factor of two in the rest."}, "notes": ["The remaining notes are on the crystal's structure and ground state.", "Without a U, r²SCAN can turn an insulating oxide or halide with moments into a metal.", "r²SCAN can give a metal moments that are too large, or that the real one lacks, and can choose the wrong order."], "caution": "The crystal's structure or ground state is in some doubt; see the notes after the results.", "values": {"log_moment_slope_with_log_volume": -0.34, "hydrostatic_bulk_modulus_GPa": 155}, "structure": {"cell": {"a": 5.47, "c": 6.757}, "sites": [["Sr", "1a", 0, 0, 0], ["Sr", "2d", "1/3", "2/3", 0.3213], ["Cu", "2d", "1/3", "2/3", 0.8422], ["Ru", "1b", 0, 0, 0.5], ["O", "3e", 0.5, 0, 0], ["O", "6i", 0.1648, 0.8352, 0.6622]], "relaxed_in": "r²SCAN", "starting_structure": "a calculated one from the Alexandria database"}, "ground_state": {"method": "r²SCAN", "program": "dft", "energy_above_hull_meV_per_atom": 54, "magnetic_order": "antiferromagnetic", "kind_of_order_is_decided_in_this_method": false}, "notes_on_the_results": {"notes": ["With 2% less and more volume (steps of 0.02 in ln V), and the shape and atoms relaxed, in the same magnetic order, the pressure changes by +3.25 and −2.93 GPa, which is a bulk modulus of 155 GPa. Each 1% of volume changes a by 0.33% and c by 0.34%.", "The integral of the spin density's size, which is 0.27 μB per atom, changes by +0.50% when squeezed and by −0.84% when stretched, so d ln m/d ln V is −0.34.", "The remaining notes are on the crystal's structure and ground state.", "The magnetic order is undecided, since the lowest states are too close to rank with confidence.", "The ground state leaves out spin–orbit coupling, which is strong on Ru, and can change or remove the moments, and with them the order and any gap."]}, "run_times": {"this_property": ["r²SCAN relaxation in a fixed cell, 5 runs (30 atoms, 243 k-points, spin-polarised): from 28 s (1 step) to 49 s (5 steps) on 16 vCPUs (AMD EPYC), summing to 3.4 min."]}}